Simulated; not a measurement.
{"material": "amorphous Al₆₅Ca₁₉B₁₆ oxynitride with 38% N", "nominal_atomic_percent": {"Al": 29.81, "B": 7.34, "Ca": 8.71, "N": 20.57, "O": 33.57}, "how_its_cells_were_made": "The learned potential PET-MAD-S 1.6 cooled 6 melts of about 98 atoms (starting temperature 3300 to 3900 K) at 90 to 110 K/ps, with its pressure corrected to DFT's, to 45% of their starting temperature, and then to 300 K in a few ps. VASP, in r²SCAN+rVV10 without spin, then relaxed each glass's atoms and volume at 0 K. Springs kept the hot anions from pairing. So fast a quench leaves more disorder than a real glass has, and the composition may really crystallise or unmix.", "caution": "Some of these results are doubtful; see the notes after them.", "cell": "Number 4 of 6. One cell's values scatter about the glass's.", "atoms_in_the_cell": {"Al": 29, "B": 7, "Ca": 8, "N": 20, "O": 32}, "structure": {"method": "A learned potential's quench, last relaxed in r²SCAN+rVV10 by our DFT code.", "cubic_cell_side_angstrom": 10.478, "positions_angstrom": {"Al": [[9.63, 6.89, 7.74], [7.62, 4.42, 3.65], [0.36, 2.45, 0.67], [5.08, 7.83, 1.14], [8.02, 7.05, 10.25], [6.62, 4.17, 0.62], [1.77, 4.78, 2.19], [3.73, 1.83, 6.62], [7.66, 9.85, 8.79], [9.48, 5.14, 1.5], [2.67, 9.71, 6.57], [2.82, 4.03, 4.94], [10.33, 0.16, 2.58], [8.72, 9.18, 3.95], [2.32, 1.92, 2.98], [5.83, 0.52, 6.43], [8.31, 3.9, 6.44], [7.8, 8.5, 6.67], [7.26, 6.11, 5.81], [4.53, 2.6, 0.93], [1.3, 1.08, 8.33], [7.96, 1.74, 4.14], [3.64, 5.5, 10.22], [6.86, 7.38, 2.92], [5.32, 1.14, 9.51], [5.42, 2.35, 3.83], [9.13, 4.42, 9.17], [0.84, 6.74, 10.22], [4.65, 5.24, 2.72]], "B": [[10.16, 8.09, 1.37], [9.08, 1.68, 8.3], [1.87, 7.63, 7.67], [5.52, 4.03, 5.29], [1.8, 9.68, 4.1], [2.92, 4.98, 7.43], [0.18, 8.73, 6.0]], "Ca": [[0.29, 1.59, 5.48], [4.91, 8.0, 8.27], [7.65, 0.92, 0.97], [4.68, 9.7, 3.43], [2.49, 10.0, 0.26], [0.11, 5.8, 5.03], [5.81, 3.85, 8.31], [3.57, 6.94, 4.87]], "N": [[8.24, 8.06, 8.59], [6.21, 2.49, 10.45], [9.65, 8.95, 2.39], [1.13, 9.73, 5.45], [3.7, 4.82, 8.51], [5.8, 4.2, 3.84], [0.59, 7.77, 7.01], [8.65, 3.05, 8.05], [2.99, 5.1, 3.47], [6.46, 4.52, 6.23], [8.7, 3.31, 4.72], [1.6, 0.26, 3.07], [4.14, 0.1, 5.92], [2.27, 5.17, 6.27], [5.09, 7.02, 2.85], [8.85, 5.68, 6.64], [9.26, 8.55, 5.58], [4.75, 4.5, 0.99], [4.38, 3.12, 5.46], [9.57, 6.83, 0.8]], "O": [[7.84, 4.55, 1.9], [0.15, 5.11, 2.79], [6.08, 10.02, 9.52], [7.17, 10.08, 7.07], [4.12, 1.93, 2.65], [6.86, 1.9, 2.77], [7.74, 6.21, 4.02], [2.01, 7.23, 8.94], [6.37, 7.52, 6.34], [1.03, 1.43, 9.97], [7.55, 5.24, 9.84], [0.85, 8.35, 0.65], [10.12, 1.1, 7.6], [3.81, 1.42, 10.33], [2.71, 8.7, 3.92], [6.48, 1.39, 5.08], [1.79, 2.74, 4.41], [5.23, 1.65, 7.77], [2.28, 10.1, 8.27], [1.73, 3.02, 1.68], [4.42, 9.4, 1.29], [9.17, 0.47, 4.03], [7.02, 8.97, 3.68], [2.1, 2.03, 7.1], [10.24, 5.81, 8.98], [8.48, 0.84, 9.26], [4.55, 7.01, 10.18], [9.87, 3.89, 0.24], [3.06, 7.98, 6.93], [9.76, 1.46, 1.6], [6.93, 7.64, 1.06], [2.02, 5.62, 0.59]]}}, "density": {"method": "The volume that VASP's r²SCAN+rVV10 gave after the learned potential's quench.", "known_error": "It was 4% from the measured density (root mean square) in 45 oxide glasses and dense films.", "g_per_cm3": 2.85}, "thermal_conductivity": {"method": "Calculated by the harmonic theory of Allen and Feldman, in r²SCAN+rVV10 without spin, by our plane-wave PAW DFT code. That relaxed the cell's atoms again at its volume, to 0.003 eV/Å, and found its force constants by perturbation theory, at 500 eV and Γ. They were interpolated to 4×4×4 wavevectors, with the long-ranged forces of the Born charges. A mode's diffusivity sums its couplings to the others by the heat flux, and we gave that sum's delta function a Gaussian's standard deviation of 1.6 meV, which is four spacings of the lower half of the modes. The modes have Bose–Einstein statistics, and the structure is frozen at every temperature. Anharmonicity, the long free paths of sound waves, any electrons' heat and a film's interfaces are left out.", "known_error": "It usually reads low, and it failed its check on films. For about 55 bulk oxide glasses at room temperature, it gave a median 0.8 of the measured value, and 0.65 to 1.1 for eight in ten. About a quarter of those were measured as diffusivities, which we multiplied by our own heat capacities. For 19 oxide and nitride films the median was 0.8 too, but that range was 0.5 to 1.6, and it predicted the changes between one laboratory's films no better than assuming none. In–Zn and In–Ga–Zn oxides read 0.45 to 0.75, and no oxide of Hf or Zr could be checked. Other temperatures are nearly unchecked, and the cold values can be much lower still, as Si₃N₄'s was at 100 K.", "at_300_k_w_per_m_k": 1.09, "along_x_y_and_z_at_300_k_w_per_m_k": [1.06, 1.02, 1.19], "by_temperature_w_per_m_k": {"100 K": 0.477, "150 K": 0.712, "200 K": 0.881, "250 K": 1.0, "300 K": 1.09, "400 K": 1.21, "500 K": 1.27, "600 K": 1.31}}, "dielectric_response": {"method": "Perturbation theory in r²SCAN+rVV10 by our DFT code, on a shifted 2×2×2 mesh, with the ions' part from the harmonic modes at Γ. One soft mode can dominate that part in a cell.", "known_error": "These weren't themselves checked against measurements. In 356 oxide cells both constants were a median 2% above those of a method in VASP, whose static constant erred by about 25% against measured oxides. That one was 1.6 to 1.8 times too high for five of nine films with much La or Zr, and only 0.4 to 0.6 of the four highest measured constants, those of Nb₂O₅, SrTa₂O₆, LaLuO₃ and a bismuth borate.", "electronic_dielectric_constant": 3.27, "static_dielectric_constant": 10.1, "mean_born_charges_e": {"Al": 2.57, "B": 1.96, "Ca": 2.43, "N": -2.25, "O": -1.96}}, "notes_on_the_results": {"caution": ["In this cell, as last relaxed in r²SCAN+rVV10 by our DFT code, boron has only two neighbours within 2 Å at 1 of 7 sites. The learned potential's fast quench often leaves such atoms, which a real glass needn't have. In r²SCAN+rVV10, cells with them typically have a harmonic mode at 1,800 to 2,100 cm⁻¹, which cells without them lack."]}, "run_times": ["r²SCAN+rVV10 relaxation, perturbation theory with a field and Allen–Feldman sums in our DFT code (96 atoms): 330 s on 16 vCPUs (AMD EPYC)."]}